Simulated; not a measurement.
{"formula": "HgGa4Sb4Te", "space_group": "R3m", "property": "self-trapping of a carrier as a small polaron", "of": {"carrier": "hole"}, "method": {"name": "r²SCAN+rVV10 supercell at one k-point, searched from several distortions in PBEsol, with the carrier's self-interaction avoided by taking its energy from an orbital of the distorted, neutral cell and its forces from a run with a twentieth of it", "program": "VASP 6.6.1, with our DFT code for the permittivities", "known_error": "In 34 cases in oxides and halides, of which only three were free holes, it agreed with measurement on whether a carrier traps itself."}, "notes": ["Only a few of the crystal's bonds and sites were distorted, so a trap elsewhere isn't ruled out.", "The values leave out spin–orbit coupling.", "The remaining notes are on the crystal's structure and ground state.", "Without spin–orbit coupling, a narrow gap in r²SCAN+rVV10 of a compound of Sb, Te, Hg or Tl can be too wide as well as too narrow.", "With spin–orbit coupling a gap in r²SCAN+rVV10 is usually too narrow, so it needn't be nearer the real one than the gap without."], "structure": {"cell": {"a": 4.352, "c": 54.059}, "sites": [["Hg", "3a", 0, 0, 0], ["Ga", "3a", 0, 0, 0.196], ["Ga", "3a", 0, 0, 0.3993], ["Ga", "3a", 0, 0, 0.594], ["Ga", "3a", 0, 0, 0.7976], ["Sb", "3a", 0, 0, 0.0502], ["Sb", "3a", 0, 0, 0.245], ["Sb", "3a", 0, 0, 0.4483], ["Sb", "3a", 0, 0, 0.8466], ["Te", "3a", 0, 0, 0.6425]], "relaxed_in": "r²SCAN+rVV10", "starting_structure": "a calculated one, made by putting other elements into a structure from the Materials Project or the Crystallography Open Database and relaxing it with the learned potential PET-OMat"}, "values": {"trapping_energy_eV": 0.0}, "ground_state": {"method": "r²SCAN+rVV10", "program": "our DFT code", "energy_above_hull_meV_per_atom": 15, "magnetic_order": "none"}, "notes_on_the_results": {"notes": ["The supercell has 70 atoms, and its images lie 11.5 Å apart. In that cell, at one mean-value k-point, away from Γ, VASP relaxed five starting distortions with PBEsol, in which none bound the hole, and then the likeliest of them with r²SCAN+rVV10. In r²SCAN+rVV10, at that k-point, the undistorted cell's highest filled orbital is 42% on Te, 32% on Sb, 14% on Ga and 12% on Hg, counting only what lies within spheres about the atoms.", "No self-trapped hole was found. From the likeliest starting structure it spread too far to count as localised in both functionals, even when the forces that it exerts on the atoms were artificially increased. So the trapping energy is given as 0. A large polaron, wider than the cell, isn't ruled out.", "A starting distortion around a single atom was calculated for Sb, Te and Ga, and for no other element. A lower state may have been missed, since the starting structures covered two of the four sites of Sb and one of the four sites of Ga."]}, "run_times": {"this_property": ["Our DFT code, r²SCAN single point, 2 runs (10 atoms): 8 s (49 k-points) and 14 s (169 k-points) on 4 vCPUs (AMD EPYC).", "Our DFT code, r²SCAN single point with band energies, 3 runs (10 atoms, 100 k-points): from 12 s (bands at 3 k-points) to 18 s (bands at 55 k-points) on 4 vCPUs (AMD EPYC), summing to 47 s.", "Our DFT code, r²SCAN DFPT permittivity and Born charges with their ground state (10 atoms, 25 k-points): 5.8 min on 4 vCPUs (AMD EPYC 9R45).", "Our DFT code, r²SCAN DFPT Γ-point phonons with their ground state (10 atoms, 25 k-points): 52 min on 4 vCPUs (Intel Xeon 6975P-C)."]}}